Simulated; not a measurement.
{"formula": "VRh3", "space_group": "Pm-3m", "property": "surface energy and work function", "of": {"face": "(1 1 1)", "termination": "VRh3, with VRh3 at 2.18 Å beneath it as cut"}, "method": {"name": "r²SCAN on a slab", "program": "dft", "known_error": "In our r²SCAN tests, work functions were 0.2 eV too low on average and up to 0.7 (37 faces of 16 crystals), and five elements' mean surface energies within 21% of measurement; compounds' are untested."}, "notes": ["The surface stress is rough: in our test on one face of a metal, it went from 0.8 to 1.9 N/m with the mesh and the thickness.", "The cut breaks 24.3 Rh–Rh (2.67 Å) and 24.3 V–Rh (2.67 Å) bonds per nm², for the two new faces together.", "The slab is bare and stoichiometric. A learned potential (PET-OMat) chose its cut and starting positions, from which r²SCAN relaxed it. A reconstruction may have been missed, and no other thickness was tried.", "The remaining notes are on the crystal's structure and ground state.", "A real form can lie above another if it is made at high pressure or temperature. DFT can also misrank two forms, as r²SCAN puts rutile above anatase, and hcp Co above bcc."], "caution": "The crystal's structure or ground state is in some doubt; see the notes after the results.", "values": {"surface_energy_J_per_m2": 2.47, "work_function_eV": 5.05, "tensile_surface_stress_averaged_over_directions_N_per_m": 1.8, "outer_atoms_move_out_from_slab_middle_A": {"V": -0.19, "Rh": -0.04}}, "structure": {"cell": {"a": 3.774}, "sites": [["V", "1a", 0, 0, 0], ["Rh", "3c", 0, 0.5, 0.5]], "relaxed_in": "r²SCAN", "starting_structure": "a measured one from the Crystallography Open Database", "slab": {"atoms": 28, "thickness_A": 15.3, "surface_cell": {"a": 5.34, "b": 5.34, "gamma": 60.0}}}, "ground_state": {"method": "r²SCAN", "program": "dft", "energy_above_hull_meV_per_atom": 9, "magnetic_order": "none"}, "notes_on_the_results": {"notes": ["The remaining notes are on the crystal's structure and ground state.", "The crystal lies 9 meV per atom above another structure of this formula, one from the Materials Project in space group P6_3/mmc."]}, "run_times": {"this_property": ["The learned potential PET-OMat, first guess at the structure, which DFT may not use (4 atoms): 8 s on 4 vCPUs (Intel Xeon).", "The learned potential PET-OMat, screening and relaxations of candidate slabs, 3 runs (at most 112 atoms): from 23 s (1 face) to 84 s (8 faces) on 16 vCPUs, summing to 2.3 min.", "r²SCAN relaxation in a fixed cell, 4 runs (cell with vacuum): from 92 s (28 atoms, 49 k-points, 4 steps) to 3.7 min (48 atoms, 35 k-points, 5 steps) on 16 vCPUs (AMD EPYC), summing to 9.4 min.", "r²SCAN single point, 3 runs (cell with vacuum): from 15 s (28 atoms, 121 k-points) to 2.7 min (48 atoms, 88 k-points) on 16 vCPUs (AMD EPYC), summing to 3.6 min.", "r²SCAN single point, 5 runs: from 18 s (4 atoms, 4,050 k-points) to 92 s (8 atoms, 2,200 k-points) on 4 vCPUs (AMD EPYC), summing to 4.2 min.", "Together these used 4.4 vCPU-hours.", "These runs were for 4 cuts of its faces together."]}}